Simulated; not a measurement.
{"formula": "Y3RhSi2", "space_group": "Pnma", "property": "band gap", "method": {"name": "HSE06, without phonons or spin–orbit coupling", "program": "dft", "known_error": "In our tests HSE06 closed several narrow gaps, of up to 0.3 eV, and an optical one of 0.75 eV. A zero can also be false where the real crystal has a lower symmetry."}, "caution": "The crystal's structure or ground state is in some doubt; see the notes after the results.", "values": {"band_gap_eV": 0.0}, "structure": {"cell": {"a": 11.533, "b": 4.158, "c": 11.314}, "sites": [["Y", "4c", 0.0569, 0.25, 0.1261], ["Y", "4c", 0.2166, 0.25, 0.8016], ["Y", "4c", 0.3808, 0.25, 0.0567], ["Rh", "4c", 0.1298, 0.25, 0.3671], ["Si", "4c", 0.3062, 0.25, 0.496], ["Si", "4c", 0.4816, 0.25, 0.8122]], "relaxed_in": "r²SCAN", "starting_structure": "a calculated one from the Alexandria database"}, "ground_state": {"method": "r²SCAN", "program": "dft", "energy_above_hull_meV_per_atom": 16, "band_gap_eV": 0.0, "magnetic_order": "ferromagnetic", "kind_of_order_is_decided_in_this_method": false}, "notes_on_the_results": {"notes": ["Neither spin has a gap at the Fermi level in HSE06.", "The remaining notes are on the crystal's structure and ground state.", "The magnetic order is undecided, since a rougher run with opposed spins, which are slight within the atomic spheres, ended near or below parallel spins and wasn't followed up. DFT often gives a metal weak moments that the real one lacks, so this one's may not be real."]}, "run_times": {"this_property": ["HSE06 single point with band energies (24 atoms, 32 k-points, bands at 4 k-points, spin-polarised): 63 s on 32 vCPUs (AMD EPYC)."]}}